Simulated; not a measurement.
{"material": "amorphous SiO₂/largely crystalline HfO₂ with an oxide layer of 50% B and 50% Dy", "family": "dipole layers between amorphous silica and largely crystalline hafnia", "design": {"dopant": "B", "codopant": "Dy", "share": 50}, "added_cations_1e14_per_cm2": {"B": 3.63, "Dy": 3.63}, "method": "Learned potentials made this structure. NEP89 quenched the two films, and PET-MAD relaxed them, and then, with every mass set to 25 u, melted the middle of the stack at 5000 K, held it at 3200 K for 4.5 ps, cooled it to 1400 K in 9 ps and then to 100 K, and relaxed it. r²SCAN in our DFT code at 500 eV (PAW, Γ point, dipole correction) then relaxed it for up to 12 steps, towards 0.12 eV/Å. Atoms tagged 0 stayed where the potentials put them, and those tagged 2 moved as one body. The undoped stacks' and crystalline oxides' values were calculated beforehand in our DFT code, with the same PAW files. A threshold shift is the vacuum step of a blank, which is the same stack with a layer of HfO₂, less this stack's. The learned potential is poor for open 4f shells, so it melted Y in place of Dy, and only the DFT relaxation tells the two apart. There Dy is trivalent, with its 4f electrons held in the core, so their levels are left out of the gap.", "check_against_measurements": "This method missed its check: for six elements, differences between mean shifts were 0.32 V off, where 0.25 was allowed and predicting no change gives 0.44. That supports a large change's direction, and not its size. The other quantities are unchecked. No measured shift was compared for B. Measured with Dy alone, in other stacks: about −0.25 V from a 1 nm cap, of which an unknown share reached the interface (Van Elshocht et al., Journal of Vacuum Science and Technology B 27, 209, 2009).", "limits": "There is no silicon channel, gate metal or fixed charge, and the layer was put at the interface by hand. The potentials have no explicit long-range electrostatics. PET-MAD's energies favour large dipoles more than r²SCAN's do, so it probably exaggerates differences between layers. The slab's free faces can set its gap. The melt's height is fixed by an assumed volume for each oxide, which the added thickness mostly repeats.", "note": "This is one small glass. Its step scatters from glass to glass by 0.6 to 1.2 V, depending on the layer, so only the mean of many is a prediction. A state's shares are as our DFT code divides it among the atoms, and another division would give other shares.", "caution": "Some of these results are doubtful; see the notes after them.", "zero_of_the_shifts": "The blank only adds HfO₂ to HfO₂, which should shift nothing, yet its vacuum step lies 0.26 ± 0.05 V from that of the stack with no layer, for an unknown cause. So the zero of these shifts is unsure by about that much, and those from the blank were mostly more negative than the measured ones.", "threshold_shift_of_all_cells_V": {"mean": -0.361, "standard_error": 0.077, "cells": 128, "mean_from_the_stack_with_no_layer": -0.097}, "r2SCAN": {"vacuum_step_hafnia_less_silica_eV": -1.029, "slab_gap_eV": 4.293, "highest_filled_state_shares": {"Si": 0.0, "O": 0.94, "Hf": 0.01, "B": 0.02, "Dy": 0.02}, "lowest_empty_state_shares": {"Si": 0.0, "O": 0.39, "Hf": 0.61, "B": 0.0, "Dy": 0.0}, "threshold_shift_V": -0.597, "largest_force_left_eV_per_angstrom": 0.088, "dopants": {"B": {"effective_coordination_number": 2.92, "oxygen_bond_angstrom": 1.371, "share_of_its_oxygens_on_Si": 0.17, "share_of_its_oxygens_on_Hf": 0.58}, "Dy": {"effective_coordination_number": 4.85, "oxygen_bond_angstrom": 2.222, "share_of_its_oxygens_on_Si": 0.3, "share_of_its_oxygens_on_Hf": 0.55}}, "Si_O_Si_bridges": 43, "oxygens_on_one_Si": 9, "O_O_bonds": 0}, "structure_from_the_learned_potentials": {"cell_angstrom": [10.5, 10.5, 29.0], "elements": "Si Si O O Si O O Si O Si Si Si O O O O Si Si O O O O Si O O O O O Si O Si O O O O O Si O Si O Si O O O O O O O O O Si O Si Si Si Si O Si O O O O O Si Si O O O O O O Si O O O O O O Hf O O O O O Hf O O Hf O Hf O O Hf O O O Hf Hf O Hf Hf O O Hf O O O O Hf Hf O Hf Hf Hf O O O O Hf O O O O O O O Hf O Hf Hf O O Hf O O O O Hf Hf Hf O Hf O O B O O O Dy Dy O B O O B O B O O O Dy O O Dy", "tags": "10011110111001011101001010100101101010011100011111101000111000010011101011221221211222222111112112122221121222212121111222111111212221212121112211111111111111111111", "positions_angstrom": [[4.145, 5.742, 13.194], [10.06, 7.42, 6.303], [2.42, 7.739, 7.441], [3.533, 8.133, 9.818], [9.983, 0.955, 12.621], [0.743, 3.414, 9.519], [6.523, 3.679, 10.523], [6.4, 3.985, 6.849], [6.574, 0.36, 11.002], [2.349, 0.316, 12.01], [7.038, 10.227, 12.424], [7.18, 6.887, 5.996], [9.618, 8.591, 7.355], [2.604, 1.42, 13.058], [2.889, 2.609, 8.365], [0.541, 9.479, 9.695], [10.373, 3.612, 10.867], [7.784, 3.56, 9.518], [6.654, 5.325, 5.907], [9.003, 4.291, 10.275], [2.307, 5.9, 5.646], [6.117, 7.909, 5.266], [5.428, 4.767, 10.989], [0.992, 3.598, 6.839], [4.251, 4.586, 9.889], [8.722, 7.001, 5.437], [9.425, 8.135, 11.594], [6.251, 1.048, 8.413], [8.091, 9.01, 7.719], [4.72, 4.425, 12.417], [3.432, 8.661, 8.291], [2.242, 0.825, 10.487], [0.648, 10.23, 12.182], [0.709, 1.144, 8.287], [7.994, 6.33, 13.141], [4.889, 4.062, 7.419], [6.638, 6.982, 12.667], [2.571, 5.163, 8.12], [4.986, 8.916, 5.891], [3.221, 9.447, 12.083], [1.562, 0.137, 9.186], [8.626, 0.112, 12.548], [0.806, 8.001, 5.399], [0.138, 6.085, 7.064], [6.625, 2.439, 6.268], [6.684, 8.645, 12.542], [8.219, 1.968, 9.522], [10.409, 1.428, 14.08], [10.123, 2.112, 11.528], [6.126, 6.246, 11.247], [2.998, 8.012, 11.333], [2.778, 10.134, 8.284], [0.216, 8.864, 11.146], [1.266, 2.675, 8.174], [3.678, 4.028, 8.485], [6.469, 0.862, 6.788], [1.382, 7.764, 11.476], [6.719, 0.789, 15.172], [6.349, 0.639, 13.606], [7.447, 4.266, 8.048], [7.717, 10.283, 6.732], [4.834, 8.659, 7.497], [3.55, 8.438, 5.204], [7.284, 0.626, 9.576], [1.484, 5.181, 6.894], [7.299, 7.582, 7.482], [0.418, 4.573, 12.011], [7.986, 9.696, 9.193], [1.381, 1.153, 16.187], [5.354, 0.035, 5.863], [3.568, 6.735, 12.052], [2.321, 7.546, 5.826], [7.819, 6.0, 18.352], [7.941, 9.644, 18.211], [3.691, 4.344, 23.745], [6.136, 7.839, 23.792], [10.373, 10.117, 17.677], [6.456, 6.087, 21.98], [7.573, 0.839, 22.26], [10.45, 5.721, 17.366], [3.735, 6.084, 21.784], [9.093, 9.404, 15.439], [2.657, 9.724, 17.984], [8.99, 9.586, 21.783], [7.573, 4.338, 22.266], [8.944, 7.839, 23.741], [3.69, 0.84, 23.735], [2.324, 7.836, 22.262], [6.131, 0.834, 23.785], [1.251, 4.227, 18.184], [2.569, 2.632, 18.151], [10.36, 4.404, 19.673], [9.327, 9.637, 19.633], [4.009, 8.03, 17.044], [8.938, 0.841, 23.737], [5.112, 7.75, 19.924], [9.925, 0.737, 15.984], [10.238, 6.086, 23.369], [10.186, 7.825, 19.148], [2.324, 4.338, 22.266], [4.989, 9.585, 23.364], [6.455, 2.589, 21.978], [1.21, 9.587, 21.982], [6.553, 4.361, 18.536], [0.942, 4.2, 15.964], [6.135, 4.334, 23.796], [2.79, 5.557, 17.883], [8.983, 2.592, 21.784], [4.987, 6.085, 23.372], [2.321, 0.839, 22.264], [3.734, 2.595, 21.786], [9.228, 6.113, 19.689], [7.576, 7.836, 22.266], [3.779, 2.763, 19.75], [1.205, 6.086, 21.975], [10.497, 0.821, 19.907], [5.428, 6.15, 18.073], [7.835, 7.876, 20.143], [9.225, 2.595, 19.626], [8.942, 4.344, 23.742], [3.737, 9.584, 21.78], [1.204, 2.587, 21.975], [10.481, 2.45, 17.957], [5.418, 2.124, 18.937], [2.477, 4.388, 20.126], [2.591, 7.778, 20.119], [1.421, 0.898, 18.314], [5.032, 4.438, 19.876], [10.237, 9.586, 23.371], [3.849, 6.129, 19.594], [0.886, 7.835, 23.792], [0.88, 0.839, 23.793], [4.986, 2.587, 23.371], [5.494, 9.844, 18.648], [0.885, 4.335, 23.792], [7.859, 4.26, 20.195], [3.694, 7.838, 23.734], [3.821, 9.355, 19.675], [10.235, 2.588, 23.369], [6.595, 7.897, 18.484], [2.834, 0.809, 20.052], [6.763, 0.875, 18.267], [6.46, 9.586, 21.972], [8.984, 6.089, 21.783], [5.062, 2.855, 16.124], [3.916, 2.977, 15.498], [7.834, 2.685, 18.149], [5.658, 3.949, 16.694], [2.016, 2.68, 14.7], [4.165, 5.95, 16.253], [5.681, 1.55, 16.201], [2.805, 8.658, 17.025], [5.44, 6.594, 13.79], [7.851, 0.885, 20.072], [7.824, 8.956, 15.89], [1.754, 8.272, 16.292], [0.233, 5.366, 16.02], [3.135, 5.409, 14.357], [10.401, 6.246, 15.052], [8.108, 1.484, 15.603], [10.057, 6.364, 12.847], [7.708, 7.78, 16.516], [6.711, 9.769, 15.761], [10.229, 7.903, 16.822]]}, "structure_after_r2SCAN": {"cell_angstrom": [10.5, 10.5, 29.0], "elements": "Si Si O O Si O O Si O Si Si Si O O O O Si Si O O O O Si O O O O O Si O Si O O O O O Si O Si O Si O O O O O O O O O Si O Si Si Si Si O Si O O O O O Si Si O O O O O O Si O O O O O O Hf O O O O O Hf O O Hf O Hf O O Hf O O O Hf Hf O Hf Hf O O Hf O O O O Hf Hf O Hf Hf Hf O O O O Hf O O O O O O O Hf O Hf Hf O O Hf O O O O Hf Hf Hf O Hf O O B O O O Dy Dy O B O O B O B O O O Dy O O Dy", "tags": "10011110111001011101001010100101101010011100011111101000111000010011101011221221211222222111112112122221121222212121111222111111212221212121112211111111111111111111", "positions_angstrom": [[4.165, 5.702, 13.186], [10.06, 7.42, 6.303], [2.42, 7.739, 7.441], [3.566, 8.086, 9.794], [10.014, 0.9, 12.588], [0.75, 3.415, 9.52], [6.519, 3.65, 10.5], [6.4, 3.985, 6.849], [6.558, 0.341, 10.992], [2.37, 0.253, 11.995], [7.059, 10.185, 12.392], [7.18, 6.887, 5.996], [9.618, 8.591, 7.355], [2.645, 1.34, 13.053], [2.889, 2.609, 8.365], [0.527, 9.46, 9.679], [10.374, 3.58, 10.87], [7.79, 3.546, 9.513], [6.654, 5.325, 5.907], [9.006, 4.267, 10.278], [2.307, 5.9, 5.646], [6.117, 7.909, 5.266], [5.436, 4.744, 10.976], [0.992, 3.598, 6.839], [4.249, 4.58, 9.887], [8.722, 7.001, 5.437], [9.451, 8.08, 11.608], [6.251, 1.048, 8.413], [8.091, 9.01, 7.719], [4.751, 4.391, 12.408], [3.432, 8.661, 8.291], [2.236, 0.797, 10.485], [0.674, 10.167, 12.161], [0.709, 1.144, 8.287], [7.999, 6.271, 13.12], [4.889, 4.062, 7.419], [6.655, 6.945, 12.638], [2.571, 5.163, 8.12], [4.986, 8.916, 5.891], [3.236, 9.385, 12.052], [1.548, 0.125, 9.183], [8.649, 0.072, 12.486], [0.806, 8.001, 5.399], [0.138, 6.085, 7.064], [6.625, 2.439, 6.268], [6.709, 8.604, 12.504], [8.224, 1.954, 9.512], [10.452, 1.336, 14.053], [10.141, 2.066, 11.504], [6.137, 6.22, 11.217], [3.015, 7.951, 11.303], [2.778, 10.134, 8.284], [0.23, 8.805, 11.122], [1.266, 2.675, 8.174], [3.678, 4.028, 8.485], [6.469, 0.862, 6.788], [1.402, 7.706, 11.403], [6.779, 0.717, 15.155], [6.387, 0.572, 13.598], [7.447, 4.266, 8.048], [7.717, 10.283, 6.732], [4.834, 8.659, 7.497], [3.55, 8.438, 5.204], [7.282, 0.62, 9.575], [1.484, 5.181, 6.894], [7.299, 7.582, 7.482], [0.409, 4.528, 12.03], [7.984, 9.689, 9.191], [1.434, 1.064, 16.171], [5.354, 0.035, 5.863], [3.568, 6.68, 12.041], [2.321, 7.546, 5.826], [7.906, 5.873, 18.322], [8.002, 9.521, 18.19], [3.769, 4.219, 23.73], [6.215, 7.713, 23.778], [10.415, 10.028, 17.659], [6.534, 5.961, 21.966], [7.651, 0.713, 22.246], [10.558, 5.638, 17.39], [3.814, 5.958, 21.77], [9.136, 9.296, 15.424], [2.685, 9.605, 17.97], [9.068, 9.461, 21.769], [7.652, 4.212, 22.252], [9.022, 7.714, 23.727], [3.768, 0.714, 23.721], [2.403, 7.71, 22.248], [6.21, 0.709, 23.771], [1.325, 4.107, 18.2], [2.645, 2.509, 18.14], [10.423, 4.294, 19.677], [9.382, 9.537, 19.622], [4.013, 7.882, 17.082], [9.016, 0.715, 23.722], [5.172, 7.64, 19.912], [9.988, 0.641, 15.969], [10.316, 5.961, 23.355], [10.239, 7.728, 19.127], [2.403, 4.212, 22.252], [5.068, 9.459, 23.349], [6.533, 2.463, 21.964], [1.288, 9.462, 21.968], [6.622, 4.242, 18.53], [0.995, 4.1, 15.966], [6.214, 4.208, 23.781], [2.887, 5.403, 17.859], [9.062, 2.466, 21.77], [5.065, 5.96, 23.357], [2.4, 0.713, 22.25], [3.813, 2.469, 21.771], [9.294, 6.004, 19.67], [7.654, 7.711, 22.251], [3.858, 2.636, 19.737], [1.284, 5.961, 21.96], [10.572, 0.706, 19.903], [5.511, 6.037, 18.078], [7.9, 7.753, 20.128], [9.286, 2.483, 19.616], [9.02, 4.219, 23.727], [3.816, 9.459, 21.765], [1.283, 2.462, 21.96], [10.556, 2.352, 17.964], [5.502, 2.027, 18.917], [2.545, 4.261, 20.105], [2.654, 7.646, 20.096], [1.488, 0.785, 18.306], [5.097, 4.319, 19.864], [10.315, 9.46, 23.357], [3.922, 6.01, 19.575], [0.965, 7.709, 23.777], [0.959, 0.713, 23.779], [5.065, 2.462, 23.356], [5.547, 9.737, 18.642], [0.963, 4.209, 23.778], [7.923, 4.135, 20.175], [3.772, 7.712, 23.72], [3.869, 9.23, 19.651], [10.314, 2.462, 23.354], [6.656, 7.784, 18.48], [2.905, 0.688, 20.037], [6.823, 0.753, 18.241], [6.539, 9.46, 21.958], [9.062, 5.963, 21.769], [5.132, 2.774, 16.104], [3.988, 2.885, 15.468], [7.913, 2.558, 18.126], [5.711, 3.868, 16.682], [2.074, 2.584, 14.713], [4.251, 5.824, 16.251], [5.76, 1.482, 16.192], [2.823, 8.538, 17.011], [5.458, 6.569, 13.757], [7.92, 0.76, 20.049], [7.864, 8.864, 15.88], [1.78, 8.196, 16.241], [0.296, 5.269, 16.042], [3.177, 5.349, 14.361], [10.422, 6.142, 15.077], [8.181, 1.394, 15.554], [10.061, 6.312, 12.882], [7.721, 7.682, 16.489], [6.771, 9.713, 15.778], [10.267, 7.81, 16.818]]}, "notes_on_the_results": {"known_limit": "Where our DFT code holds a lanthanide's 4f shell in the core, it uses pslibrary's PAW files with an added f projector. That projector was set by agreement with VASP, so a repeat in VASP isn't wholly independent. "}, "run_times": ["melt and quench of 2 cells with the learned potential PET-MAD, 64 runs (164 atoms): 2,063 to 5,415 s each on 4 vCPUs (AMD EPYC, Intel Xeon).", "r²SCAN relaxation in our DFT code, 128 runs (164 atoms): 121 to 945 s each on 16 vCPUs (AMD EPYC, Intel Xeon).", "HSE06 single point in our DFT code, 4 runs (164 atoms): 488 to 1,310 s each on 16 vCPUs (AMD EPYC, Intel Xeon)."]}